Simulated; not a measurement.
{"formula": "NaPbBrF2", "space_group": "P4mm", "property": "electric field gradients and quadrupole couplings", "method": {"name": "r²SCAN", "program": "dft", "known_error": "In our tests on 74 crystals, 83 quadrupole couplings of various elements lay typically 10% from the measured ones, and within 25% four times in five, though small ones can be far off."}, "notes": ["The gradients are for atoms at rest. Vzz is the tensor's principal value of largest size. A coupling is the size of eQVzz/h, for the isotope's tabulated quadrupole moment Q (Stone, IAEA, INDC(NDS)-0833, 2021).", "Spin–orbit coupling is left out, which can move the gradients at and beside Pb. In our tests it moved some heavy elements' by next to nothing, and Bi's in Bi₂Se₃ by over half.", "We haven't compared a gradient at Pb with measurement, so the known error doesn't cover it.", "The remaining notes are on the crystal's structure and ground state.", "Without spin–orbit coupling, the gap in r²SCAN of a halide of Tl or Pb is typically about 10% too narrow.", "With spin–orbit coupling a gap in r²SCAN is usually too narrow, so it needn't be nearer the real one than the gap without."], "caution": "Some of these results are doubtful; see the notes after them.", "values": {"sites": {"Na": {"Vzz_1e21_V_per_m2": 0.55, "asymmetry": 0.0, "isotope": "23Na", "quadrupole_coupling_size_MHz": 1.4, "highest_NQR_line_MHz": 0.698}, "Pb": {"Vzz_1e21_V_per_m2": 3.1, "asymmetry": 0.0}, "Br": {"Vzz_1e21_V_per_m2": -0.74, "asymmetry": 0.0, "Vzz_axis": "along c (towards a neighbouring Na)", "isotope": "79Br", "quadrupole_coupling_size_MHz": 5.52, "highest_NQR_line_MHz": 2.76}, "F": {"Vzz_1e21_V_per_m2": 3.77, "asymmetry": 0.9}}}, "structure": {"cell": {"a": 4.114, "c": 6.664}, "sites": [["Na", "1a", 0, 0, 0], ["Pb", "1b", 0.5, 0.5, 0.3343], ["Br", "1a", 0, 0, 0.571], ["F", "2c", 0.5, 0, 0.1372]], "relaxed_in": "r²SCAN", "starting_structure": "a calculated one from the Alexandria database"}, "ground_state": {"method": "r²SCAN", "program": "dft", "energy_above_hull_meV_per_atom": 11, "magnetic_order": "none"}, "notes_on_the_results": {"notes": ["By Löwdin's projections, Br's p orbital along the axis of Vzz holds 1.86 electrons, and the two across it 1.84 each on average. These counts move charge from anions to cations, so they compare only between sites with like neighbours, and to about 0.03 electron. In our tests an imbalance of under 0.2 electron followed the gradient poorly.", "Where the asymmetry is near 1, Vzz's sign and axis say little."]}, "run_times": {"this_property": ["r²SCAN single point with electric field gradients (5 atoms, 384 k-points): 9 s on 4 vCPUs (Intel Xeon).", "r²SCAN single point (5 atoms, 384 k-points): 10 s on 4 vCPUs (Intel Xeon).", "Together these used 76 vCPU-seconds."]}}